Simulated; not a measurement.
{"formula": "MnF3·3H2O", "space_group": "P2_1/c", "property": "magnetic ordering temperature, exchange couplings and magnons", "method": {"name": "r²SCAN+U+rVV10 (U = 1.7 eV on Mn) fit to collinear orders' energies, with a classical Monte Carlo", "program": "The DFT code and UppASD 6.0.2", "known_error": "On oxides and fluorides with a U it was mostly too low, and came within a quarter of the measured ordering temperature for 7 of 9 in our first test but only 1 of 11 in a second, where it gave 0.1 to 2 times the measured one, and it was far too high for a ferromagnetic iodide."}, "notes": ["These values belong to the calculated collinear order, which may well not be the real one, and another order would have others.", "The couplings are from the energies of collinear orders, with the relaxed crystal held. 14 runs were made, in cells of up to 104 atoms. The k-meshes have 12 to 24 points.", "The model leaves out anisotropy, which can hold a collinear order against a small gain.", "The Curie–Weiss temperature is much rougher than an ordering temperature, and can have the wrong sign where couplings compete.", "A coupling's neighbours are the number of such pairs that an atom of its first site has, on average.", "With the same couplings, quantum spins S would have mean-field and Curie–Weiss temperatures (S + 1)/S times as large as these classical ones.", "With a U the couplings and magnons may still be too strong. Classical spins order too low, which can hide that in the temperature.", "An element's sites are numbered as they come in the structure.", "The remaining notes are on the crystal's structure and ground state.", "In our tests on oxides, the gap in r²SCAN with a U missed measured ones by 0.5 eV on average, and was about as often too wide as too narrow.", "r²SCAN+U+rVV10 can choose the wrong magnetic order, or give one to a crystal that really has none."], "caution": "Some of these results are doubtful; see the notes after them.", "structure": {"cell": {"a": 6.329, "b": 9.332, "c": 8.475, "beta": 99.73}, "sites": [["Mn", "2a", 0, 0, 0], ["Mn", "2d", 0.5, 0, 0.5], ["O", "4e", 0.0629, 0.0623, 0.7709], ["O", "4e", 0.2721, 0.6151, 0.5345], ["O", "4e", 0.3386, 0.1875, 0.3937], ["H", "4e", 0.0455, 0.5753, 0.8254], ["H", "4e", 0.2019, 0.046, 0.7384], ["H", "4e", 0.2631, 0.7195, 0.5162], ["H", "4e", 0.2596, 0.1844, 0.2848], ["H", "4e", 0.2565, 0.246, 0.4569], ["H", "4e", 0.378, 0.5976, 0.6319], ["F", "4e", 0.1478, 0.1555, 0.0884], ["F", "4e", 0.2429, 0.6061, 0.9758], ["F", "4e", 0.4582, 0.056, 0.702]], "relaxed_in": "r²SCAN+U+rVV10 (U = 1.7 eV on Mn)", "starting_structure": "a measured one from the Crystallography Open Database"}, "values": {"curie_temperature_K": null, "mean_field_temperature_K": null, "curie_weiss_temperature_K": 9.0, "model_keeps_the_order": false, "magnon_bandwidth_meV": null, "mean_spins_with_what_they_induce_μB": {"Mn1": 4.0, "Mn2": 4.0}, "chief_couplings": [{"pair": "Mn1–Mn2", "distance_Å": 4.84, "neighbours": 2, "J_meV": 1.16}, {"pair": "Mn1–Mn2", "distance_Å": 5.64, "neighbours": 2, "J_meV": -0.1}, {"pair": "Mn1–Mn2", "distance_Å": 5.64, "neighbours": 2, "J_meV": 0.06}, {"pair": "Mn1–Mn2", "distance_Å": 5.7, "neighbours": 2, "J_meV": -0.03}, {"pair": "Mn1–Mn1", "distance_Å": 6.3, "neighbours": 4, "J_meV": 0.03}, {"pair": "Mn2–Mn2", "distance_Å": 6.3, "neighbours": 4, "J_meV": 0.04}]}, "ground_state": {"method": "r²SCAN+U+rVV10", "program": "dft", "energy_above_hull_meV_per_atom": 0, "magnetic_order": "ferromagnetic", "kind_of_order_is_decided_in_this_method": false}, "notes_on_the_results": {"notes": ["They are fitted to E = −Σ J e·e over pairs of unit vectors, so a positive J favours parallel spins. There are 7 couplings, out to 6.3 Å, which take in those of longer bonds. Of the couplings, 1 is too small to tell from none, and taken as none. The fit has no separate term for one bond within that reach, at 6.33 Å, so its coupling is either missing or taken in by others. The fit misses the energies by 0.00 meV per spin, where those energies span 2.4 meV per spin.", "All of one atom's couplings add up to: Mn1 +2.32, Mn2 +2.36 meV.", "Cooled in UppASD, the model ends in a spiral or canted state, 0.03 meV per spin below this order. That gain is 2.7% of the cooled state's energy. In that state the Mn1–Mn2 pairs at 5.64 Å that are parallel in this order have a mean cosine of 0.00, and the Mn1–Mn2 pairs at 5.70 Å that are parallel in this order have a mean cosine of −0.99.", "In a classical Monte Carlo (UppASD) the cooled state orders at 1.7 K, against 9.3 K in mean field. Since that state isn't the collinear order that was calculated, neither of its temperatures is given as a value.", "The remaining notes are on the crystal's structure and ground state.", "The magnetic order is undecided, since the lowest states are too close to rank with confidence."]}, "run_times": {"this_property": ["r²SCAN+U+rVV10 single point, 14 runs (spin-polarised): from 11 s (52 atoms, 24 k-points) to 56 s (104 atoms, 12 k-points) on 16 vCPUs, summing to 5.6 min.", "UppASD, classical Heisenberg Monte Carlo temperature scan with the model's ground state (4 spins and 24 couplings per cell, supercells of some thousands of spins): 31 s on 16 vCPUs (Intel Xeon).", "Together these used 98 vCPU-minutes."]}}